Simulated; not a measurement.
{"formula": "AgMg2GaTe4", "space_group": "I-42m", "property": "point defect", "of": {"defect": "Ag on Mg's site"}, "method": {"name": "HSE06 supercell at one k-point, with the atoms held where r²SCAN+rVV10 left them after a search in PBEsol, and corrected for its size", "program": "VASP 6.6.1, with our DFT code for the band gap and the permittivities, and pydefect 0.10.1 for the correction", "known_error": "This sort of defect wasn't checked systematically, but donors' levels deeper than 0.1 eV were 0.3 eV from measured ones on average, and anion vacancies' 0.5 eV."}, "notes": ["Charges from +3 to −3 were calculated, in a supercell of 48 atoms whose images lie 11.9 Å apart. There, at one mean-value k-point, away from Γ, VASP relaxed 21 defect structures with PBEsol, and then, with r²SCAN+rVV10, the best at each charge that the defect held. A relaxation stops, often at its first step in the second functional, once it is predicted to gain under 4 meV more in the first or 8 meV in the second, and that gain is counted. One that runs out of steps may have up to 50 meV left. The size correction (after Kumagai and Oba) uses a static permittivity of 8.9.", "Where Ag has a partly filled d or f shell, its levels are less sure, since its structures and spins come from semilocal functionals, and a hybrid too can misplace such a shell.", "Only the nearest neighbours are listed, so longer bonds may be left out.", "The remaining notes are on the crystal's structure and ground state.", "r²SCAN+rVV10 puts Cu's and Ag's filled d levels too high, so such a compound's gap is typically 0.6 to 1.1 eV too narrow, and can close.", "With spin–orbit coupling a gap in r²SCAN+rVV10 is usually too narrow, so it needn't be nearer the real one than the gap without."], "structure": {"cell": {"a": 6.403, "c": 12.398}, "sites": [["Ag", "2a", 0, 0, 0], ["Mg", "4d", 0, 0.5, 0.25], ["Ga", "2b", 0, 0, 0.5], ["Te", "8i", 0.2383, 0.2383, 0.3792]], "relaxed_in": "r²SCAN+rVV10", "starting_structure": "a calculated one from the Alexandria database"}, "values": {"host_band_gap_eV": 2.18, "stable_charges": [0, -1], "transition_levels": [{"charges": "0/-1", "above_valence_band_eV": 0.39, "below_conduction_band_eV": 1.79}]}, "ground_state": {"method": "r²SCAN+rVV10", "program": "our DFT code", "energy_above_hull_meV_per_atom": 15, "magnetic_order": "none"}, "notes_on_the_results": {"notes": ["VASP then ran HSE06 on four of the defect's structures and on the perfect cell, with the atoms held. Those are the states that were stable in r²SCAN or might become so, with any other spin that lay lowest in PBEsol but that neither of the two could hold, and the hybrid hasn't tested any other charge. The valence-band top is the perfect cell's highest level, moved by r²SCAN's step from its k-point to the true top, and the gap of 2.2 eV is HSE06's by our DFT code. These values leave out spin–orbit coupling, which narrows the ground state's gap by 0.20 eV.", "As the Fermi level rises through the gap, the defect's charge goes from 0 to −1. (0/−1) lies 0.39 eV above the valence-band top and 1.79 eV below the conduction-band bottom. No positive state was found to be stable in the gap (though the crossing (+1/0) lies only 0.01 eV inside the valence band).", "Counting from the valence-band top, the study from r²SCAN+rVV10's energies, in the same gap, has (0/−1) at 0.57 eV.", "At a charge of −1, it has 4 Te at 2.77 Å, where Mg had 4 Te at 2.78 Å. At a charge of 0, with one unpaired electron and 63% of the atoms' spin on five Te and one Ag, it has 4 Te at 2.76 Å, where Mg had 4 Te at 2.78 Å."]}, "run_times": {"this_property": ["Our DFT code, r²SCAN single point, 2 runs (8 atoms): 10 s (36 k-points) and 12 s (147 k-points) on 4 vCPUs (AMD EPYC).", "Our DFT code, r²SCAN single point with band energies, 3 runs (8 atoms): from 8 s (36 k-points, bands at 3 k-points) to 14 s (36 k-points, bands at 39 k-points) on 4 vCPUs (AMD EPYC), summing to 35 s.", "Our DFT code, HSE06 single point with band energies (8 atoms, 75 k-points, bands at 2 k-points): 93 s on 16 vCPUs (AMD EPYC).", "Our DFT code, r²SCAN DFPT Γ-point phonons, permittivity and Born charges with their ground state (8 atoms, 75 k-points, 7×7×7 k-mesh for the density and further k-points of its own for the field's response): 78 s on 16 vCPUs (AMD EPYC).", "pydefect, finite-size charge corrections, 34 runs: 2 to 3 s each on 4 vCPUs, summing to 78 s.", "Its runs, timed or not, include those on the perfect crystal, and the semilocal search for the defect's structures."]}}